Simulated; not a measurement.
{"formula": "MgB2C2", "space_group": "Cmce", "property": "lattice thermal conductivity", "of": {"temperature_K": 600}, "method": {"name": "the phonons' Boltzmann equation with three-phonon, four-phonon and isotope scattering, and wave-like tunnelling between branches, on forces from r²SCAN", "program": "The DFT code, phono3py 4.13 and FourPhonon 1.3, with our own scripts for the force constants", "known_error": "In our test of r²SCAN near 300 K on 44 crystals that are bonded in three dimensions, it lay typically 13% above single crystals' measured values and 50% above polycrystals', and one in ten was off by a factor of 2."}, "notes": ["The conductivity is a mean over directions, for the perfect lattice as it is at 0 K, whether or not that survives to this temperature.", "The force constants were fitted to the forces in 36 randomly displaced supercells, with Born charges found by perturbation theory with r²SCAN.", "The strongest bonds set the cubic forces' share, which says little of a loosely held atom.", "The carriers' medians are weighted by the heat that each mode carries, and that of the free path needn't be the product of the other two. These medians follow whichever modes still carry the heat, so more scattering can raise them.", "The carriers' speed along a direction is only its part that way, and the figures that name no direction are of the mean.", "Branches are counted from the lowest at each wavevector.", "The phonons' mesh has 150 wavevectors, and a listed mode's share of the heat is that of all its equivalent wavevectors together. The modes nearest Γ also stand for the longer waves that the mesh misses, so their shares, and those of the lowest frequencies, depend on the mesh.", "Tunnelling between branches is in the conductivity, and is left out of the shares of the heat and of the medians.", "The crystal is taken as perfectly ordered, and any mixing of its elements on one kind of site, as in a solid solution, would usually lower the conductivity, and greatly if their masses differ widely.", "An element's sites are numbered in the order in which the structure lists them.", "Wavevectors q are in the reciprocal axes of the conventional cell.", "The remaining notes are on the crystal's structure and ground state.", "The gap in r²SCAN is typically 20 to 30% too narrow, by our tests."], "values": {"conductivity_W_per_m_K": 18, "conductivity_by_axis_W_per_m_K": {"a": 24, "b": 26, "c": 5.2}, "isotopically_pure_conductivity_W_per_m_K": 20, "conductivity_in_100_nm_grains_W_per_m_K": 16, "conductivity_by_axis_within_one_100_nm_grain_W_per_m_K": {"a": 22, "b": 22, "c": 4.1}, "frequency_below_which_heat_is_carried_in_100_nm_grains_cm-1": {"50%": 558, "90%": 920}, "percent_of_heat_by_the_lowest_three_branches_in_100_nm_grains": 20, "lattice_thermal_diffusivity_mm2_per_s": 5.3, "isochoric_heat_capacity_MJ_per_m3_K": 3.45, "heat_carriers": {"median_free_path_nm": 7.0, "median_speed_km_per_s": 7.4, "median_lifetime_ps": 1.1, "percent_of_heat_capacity_that_carries_half_the_heat": 5.8}, "heat_carriers_along_the_best_direction": {"median_speed_km_per_s": 6.3, "median_lifetime_ps": 1.0, "percent_of_heat_capacity_that_carries_half_the_heat": 3.5}, "heat_carriers_along_the_worst_direction": {"median_speed_km_per_s": 4.6, "median_lifetime_ps": 3.4, "percent_of_heat_capacity_that_carries_half_the_heat": 0.2}, "frequency_below_which_heat_is_carried_cm-1": {"50%": 543, "90%": 916}, "percent_of_heat_by_frequency_cm-1": {"0 to 100": 12, "100 to 200": 17, "200 to 300": 7, "300 to 400": 4, "400 to 500": 5, "500 to 600": 17, "600 to 700": 14, "700 to 800": 4, "800 to 900": 8, "900 to 1000": 9, "over 1000": 3}, "percent_of_heat_by_branch": {"1": 9, "2": 10, "3": 8, "4": 1, "5": 2, "6": 0, "7 to 120": 71}, "modes_that_carry_the_most_heat": [{"branch": 3, "at": "q = (0, 1/5, 0)", "equivalent_wavevectors": 2, "frequency_cm-1": 106, "speed_km_per_s": 14, "lifetime_ps": 9.3, "percent_of_heat": 2.2}, {"branch": 3, "at": "q = (0, 1/5, 1/5)", "equivalent_wavevectors": 4, "frequency_cm-1": 115, "speed_km_per_s": 12, "lifetime_ps": 4.3, "percent_of_heat": 1.9}, {"branch": 2, "at": "q = (0, 1/5, 0)", "equivalent_wavevectors": 2, "frequency_cm-1": 68, "speed_km_per_s": 8.9, "lifetime_ps": 18, "percent_of_heat": 1.8}, {"branch": 1, "at": "q = (0, 1/5, 1/5)", "equivalent_wavevectors": 4, "frequency_cm-1": 77, "speed_km_per_s": 8.1, "lifetime_ps": 8.1, "percent_of_heat": 1.6}, {"branch": 2, "at": "q = (0, 1/5, 1/5)", "equivalent_wavevectors": 4, "frequency_cm-1": 82, "speed_km_per_s": 7.5, "lifetime_ps": 8.0, "percent_of_heat": 1.3}, {"branch": 2, "at": "q = (1/3, 0, 0)", "equivalent_wavevectors": 2, "frequency_cm-1": 96, "speed_km_per_s": 8.2, "lifetime_ps": 8.9, "percent_of_heat": 1.3}, {"branch": 2, "at": "q = (1/3, 1/5, 1/5)", "equivalent_wavevectors": 8, "frequency_cm-1": 122, "speed_km_per_s": 7.1, "lifetime_ps": 4.1, "percent_of_heat": 1.2}, {"branch": 3, "at": "q = (0, 0, 1/5)", "equivalent_wavevectors": 2, "frequency_cm-1": 82, "speed_km_per_s": 8.9, "lifetime_ps": 7.9, "percent_of_heat": 1.1}], "heat_capacity_weighted_anharmonic_linewidth_percent_of_frequency": 1.5, "cubic_forces_at_classical_thermal_displacements_percent_of_harmonic": 14, "four_phonon_percent_of_heat_carrying_phonons_scattering": 8, "tunnelling_percent_of_conductivity": 16}, "structure": {"cell": {"a": 10.881, "b": 9.429, "c": 7.413}, "sites": [["Mg", "8d", 0.1523, 0, 0], ["Mg", "8f", 0, 0.221, 0.4893], ["B", "8e", 0.25, 0.0941, 0.25], ["B", "8f", 0, 0.0883, 0.2242], ["B", "16g", 0.1278, 0.1592, 0.7448], ["C", "8e", 0.25, 0.4267, 0.25], ["C", "8f", 0, 0.0795, 0.7696], ["C", "16g", 0.1245, 0.1746, 0.2238]], "relaxed_in": "r²SCAN", "starting_structure": "a calculated one from the Materials Project"}, "ground_state": {"method": "r²SCAN", "program": "dft", "energy_above_hull_meV_per_atom": 0, "magnetic_order": "none"}, "notes_on_the_results": {"notes": ["The conductivity would be 8% higher without four-phonon scattering, and 1% lower in the relaxation-time approximation.", "Our own correction for the longest sound waves, which phono3py's mesh samples poorly, gives 6% of the conductivity.", "The grains' walls are taken to scatter every phonon. The conductivity in grains includes 3.0 W/(m K) of tunnelling, which was calculated again with the walls' scattering added to the modes' widths. The values by axis within one grain include tunnelling.", "Tunnelling isn't calculated again for the mean values without four-phonon scattering and with one isotope of each element, but is held at 3.0 W/(m K).", "By the fitted force constants, the lowest optical mode at Γ is 111 cm⁻¹, moving the atoms mostly along a, with 47% of its kinetic energy on C (23% on C3 and 14% on C1), 42% on B (18% on B3 and 14% on B1) and 11% on Mg; and the lowest mode of the waves that double the cell, at q = (0, 0, 1/2), is 85 cm⁻¹, moving the atoms mostly along a, with 38% of its kinetic energy on C (19% on C3), 34% on B (17% on B3) and 28% on Mg (17% on Mg2 and 11% on Mg1). A mode can be low because its atoms are heavy, so these shares needn't show which atom is held most loosely.", "A separate calculation of its harmonic spectrum, by frozen waves, found no imaginary mode at its own wavevectors."]}, "run_times": {"this_property": ["Drawing of randomly displaced supercells: 4 s on 4 vCPUs (AMD EPYC).", "r²SCAN single point, 40 runs: from 11 s (120 atoms, 6 k-points) to 59 s (200 atoms, 12 k-points) on 16 vCPUs (AMD EPYC), summing to 15 min.", "r²SCAN DFPT permittivity and Born charges with their ground state (40 atoms, 72 k-points, further k-points of its own for the field's response): 77 s on 16 vCPUs (AMD EPYC).", "phono3py and FourPhonon, phonon Boltzmann transport with three-phonon scattering and randomly sampled four-phonon processes, after a fit of force constants to given forces (40 atoms, 150 three-phonon q-points): 10 min on 16 vCPUs (AMD EPYC).", "Together these used 7.0 vCPU-hours."]}}